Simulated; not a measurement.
{"formula": "Pd13Te3", "space_group": "Fd-3m", "property": "Raman spectrum", "method": {"name": "harmonic modes at Γ, from force constants by perturbation theory in r²SCAN", "program": "The DFT code, with our own scripts for the modes and their symmetries", "known_error": "In our tests on 8 metals, half of 23 measured Raman lines were met within 2.1%, but three were 13 to 15% off."}, "notes": ["Only a few kinds of bond are examined in naming a mode's motion, so it may also stretch others.", "The lines' areas aren't calculated.", "The k-points can move a metal's low modes far: in our tests a denser mesh raised one by half in one metal, and made a large imaginary one real in another.", "The values leave out spin–orbit coupling."], "caution": "Some of these results are doubtful; see the notes after them.", "structure": {"origin_choice": 2, "cell": {"a": 12.788}, "sites": [["Pd", "8a", 0.125, 0.125, 0.125], ["Pd", "16d", 0.5, 0.5, 0.5], ["Pd", "32e", 0.2605, 0.2605, 0.2605], ["Pd", "48f", 0.3623, 0.125, 0.125], ["Te", "8b", 0.375, 0.375, 0.375], ["Te", "16c", 0, 0, 0]], "relaxed_in": "r²SCAN", "starting_structure": "a measured one from the Crystallography Open Database"}, "values": {"lines_allowed_by_symmetry": 11, "strongest_line_cm-1": null, "strongest_line_percent_of_area": null, "strongest_line_efficiency_1e-9_per_cm_per_sr": null, "total_efficiency_1e-9_per_cm_per_sr": null, "lines": [{"frequency_cm-1": 59, "symmetry": "T2g", "kinetic_energy_and_motion": "Pd 67%, Te 33%"}, {"frequency_cm-1": 80, "symmetry": "Eg", "kinetic_energy_and_motion": "Pd 100%"}, {"frequency_cm-1": 85, "symmetry": "T2g", "kinetic_energy_and_motion": "Pd 95%"}, {"frequency_cm-1": 96, "symmetry": "T2g", "kinetic_energy_and_motion": "Pd 91%"}, {"frequency_cm-1": 115, "symmetry": "A1g", "kinetic_energy_and_motion": "Pd 100%"}, {"frequency_cm-1": 127, "symmetry": "T2g", "kinetic_energy_and_motion": "Pd 99%"}, {"frequency_cm-1": 137, "symmetry": "T2g", "kinetic_energy_and_motion": "Pd 99%"}, {"frequency_cm-1": 153, "symmetry": "T2g", "kinetic_energy_and_motion": "Pd 97%"}, {"frequency_cm-1": 162, "symmetry": "A1g", "kinetic_energy_and_motion": "Pd 100%"}, {"frequency_cm-1": 162, "symmetry": "Eg", "kinetic_energy_and_motion": "Pd 100%"}, {"frequency_cm-1": 200, "symmetry": "T2g", "kinetic_energy_and_motion": "Pd 52%, Te 48%; stretches Pd–Te"}], "optical_modes_by_where_symmetry_allows_them": {"Raman": "2A1g + 2Eg + 7T2g", "infrared": "10T1u", "neither Raman nor infrared": "4A2u + 4Eu + 3T1g + 5T2u"}}, "ground_state": {"method": "r²SCAN", "program": "dft", "energy_above_hull_meV_per_atom": 9, "magnetic_order": "none"}, "notes_on_the_results": {"notes": ["In r²SCAN the crystal has no gap, so any laser would be in resonance.", "The lowest frequency is too near zero to tell whether the crystal would distort, since for such a vibration a real one under 20 cm⁻¹ can't be told from an imaginary one.", "A separate calculation of its harmonic spectrum, by frozen waves, found no imaginary mode at its own wavevectors."]}, "run_times": {"this_property": ["r²SCAN DFPT Γ-point phonons with their ground state (32 atoms, 6×6×6 k-mesh): 1.8 h on 32 vCPUs (AMD EPYC)."]}}